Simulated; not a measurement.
{"formula": "Ag3CrTi3S8", "space_group": "R-3m", "property": "band gap", "method": {"name": "HSE06, without phonons or spin–orbit coupling", "program": "dft", "known_error": "In our tests on 44 magnetic insulators of 3d metals, HSE06 missed the measured gap, mostly an edge of absorption, by 0.7 eV on average, and was usually too wide."}, "notes": ["The least direct gap is taken within one spin.", "HSE06's band edges were sought on its k-mesh, at points where the ground state's bands lie at or near their edges, and where its own levels pointed to a narrower gap. So a place that symmetry doesn't fix is usually taken from those bands, and is only rough.", "HSE06 can open a false gap in a magnetic chalcogenide, pnictide or intermetallic compound of V, Cr, Fe, Co or Ni that is really a metal, or make a real gap far too wide: in one of our tests three times the measured one.", "Coordinates of k are in the reciprocal axes of the conventional cell.", "The remaining notes are on the crystal's structure and ground state.", "Without a U, r²SCAN can turn an insulating sulfide or selenide with moments into a metal, as r²SCAN did GaV₄S₈ in our tests, though most such metals had no gap in HSE06 either.", "r²SCAN can give a metal moments that are too large, or that the real one lacks, and can choose the wrong order."], "caution": "Some of these results are doubtful; see the notes after them.", "structure": {"cell": {"a": 6.944, "c": 20.063}, "sites": [["Ag", "9d", 0.5, 0, 0.5], ["Cr", "3a", 0, 0, 0], ["Ti", "9e", 0.5, 0, 0], ["S", "6c", 0, 0, 0.2627], ["S", "18h", 0.1636, 0.8364, 0.0704]], "relaxed_in": "r²SCAN", "starting_structure": "a calculated one from the Alexandria database"}, "values": {"band_gap_eV": 0.63, "gap_type": "indirect", "valence_top_at": "near k = (0.25, 0.25, 1.5)", "conduction_bottom_at": "Γ", "least_direct_gap_eV": 0.86, "least_direct_gap_at": "near k = (0, 0.44, 1.14)"}, "ground_state": {"method": "r²SCAN", "program": "dft", "energy_above_hull_meV_per_atom": 78, "band_gap_eV": 0.0, "magnetic_order": "ferrimagnetic"}, "notes_on_the_results": {"notes": ["Both edges belong to the minority spin.", "HSE06's state is the lower of two that were found with the d or f orbitals filled differently, by 13 meV per atom.", "The structure was relaxed as a metal's, since r²SCAN leaves it no gap."]}, "run_times": {"this_property": ["HSE06 single point with band energies (15 atoms, 4×4×4 k-mesh, bands at 4 k-points, spin-polarised): 2.4 min on 16 vCPUs (Intel Xeon).", "HSE06 single point with band energies, 4 runs (15 atoms, 4×4×4 k-mesh, spin-polarised): from 84 s (bands at 4 k-points) to 2.3 min (bands at 15 k-points) on 32 vCPUs (Intel Xeon), summing to 7.5 min.", "PBEsol+U single point, 8 runs (15 atoms, 16 k-points, spin-polarised): 20 s to 7.1 min each on 4 vCPUs (Intel Xeon), summing to 20 min.", "PBEsol+U search for the lowest filling of the orbitals (15 atoms, 16 k-points, spin-polarised, light settings): 14 min on 4 vCPUs (Intel Xeon).", "PBEsol+U single point (15 atoms, 16 k-points, spin-polarised): 14 s on 4 vCPUs (Intel Xeon).", "Together these used 6.9 vCPU-hours."]}}